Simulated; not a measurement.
{"formula": "YBi12O20", "space_group": "I23", "property": "lattice thermal conductivity", "of": {"temperature_K": 300}, "method": {"name": "harmonic phonons by finite displacements in r²SCAN", "program": "Our DFT code for the forces and phonopy 4.13 for the interpolation, with our own scripts for the force constants and sums", "known_error": "In our tests of r²SCAN, 11 of 136 crystals with a measured structure had an imaginary mode, and in 7 crystals whose lowest mode was at 20i to 73i cm⁻¹, VASP's lay within 9 cm⁻¹ of it."}, "notes": ["The electrons are smeared by 0.15 eV, which weakens any anomaly that comes from the Fermi surface.", "In a metal an imaginary mode can depend on the functional: in our test on a compound without moments, one of about 70i cm⁻¹ in r²SCAN was a real 75 in PBEsol.", "The k-points can move a metal's low modes far: in our tests a denser mesh raised one by half in one metal, and made a large imaginary one real in another.", "The vibrations are calculated without spin–orbit coupling, which can shift them with such heavy atoms."], "caution": "The crystal's structure or ground state is in some doubt; see the notes after the results.", "values": {"conductivity_W_per_m_K": null}, "structure": {"cell": {"a": 10.213}, "sites": [["Y", "2a", 0, 0, 0], ["Bi", "24f", 0.0043, 0.1742, 0.3176], ["O", "8c", 0.1683, 0.1683, 0.1683], ["O", "8c", 0.3768, 0.3768, 0.3768], ["O", "24f", 0.0144, 0.3653, 0.7458]], "relaxed_in": "r²SCAN", "starting_structure": "a calculated one from the Materials Project"}, "ground_state": {"method": "r²SCAN", "program": "our DFT code", "energy_above_hull_meV_per_atom": 60, "magnetic_order": "none"}, "notes_on_the_results": {"notes": ["No conductivity was calculated, since the Boltzmann equation needs every phonon to be real.", "There are imaginary modes at 3 of the 3 wavevectors that were calculated. The lowest calculated mode is 33i cm⁻¹ at N. It has 50% of its kinetic energy on Bi, 31% on O and 19% on Y. O moves furthest. So the crystal, as calculated, would distort at 0 K, unless zero-point motion prevents it. Heat can make such a structure stable, which harmonic phonons can't show.", "The remaining notes are on the crystal's structure and ground state.", "The ground state's Fermi level lies about 0.1 eV below a gap of about 2.4 eV, with 1 hole between them for every 33 atoms. A functional without exact exchange, or a high symmetry, can spread out a carrier that the real crystal traps."]}, "run_times": {"this_property": ["Our DFT code, r²SCAN single point, 156 runs: from 22 s (33 atoms, 128 k-points) to 12 min (66 atoms, 108 k-points) on 16 vCPUs, summing to 10 h.", "phonopy, phonon spectrum and thermal properties from given force constants (33 atoms): 2 s on 4 vCPUs (AMD EPYC).", "phonopy, phonon density of states from given force constants (33 atoms): 2 s on 4 vCPUs (AMD EPYC).", "Together these used 168 vCPU-hours."]}}